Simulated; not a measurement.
{"formula": "LiCdPaS4", "space_group": "Imma", "property": "spin–orbit splittings at the band edges", "method": {"name": "r²SCAN with spin–orbit coupling", "program": "dft", "known_error": "In our tests on 11 semiconductors with no atom heavier than tellurium, r²SCAN's split-off energies were typically 5% under the measured ones (in Carrier and Wei, arXiv:cond-mat/0403409), while its gaps are usually too narrow, and its spin splittings have had only one test against measurement (Sakano et al., arXiv:1205.3005)."}, "notes": ["The bands, and so the gap, were made self-consistent with spin–orbit coupling, with no atom moved.", "The crystal has an inversion, which with time reversal keeps every level twofold, so no band's spins are split.", "Coordinates of k are in the reciprocal axes of the conventional cell.", "The remaining notes are on the crystal's structure and ground state.", "Few compounds of Pa have been made, so a missing competing phase is likelier than usual.", "The gap in r²SCAN is typically 20 to 30% too narrow, by our tests.", "With spin–orbit coupling a gap in r²SCAN is usually too narrow, so it needn't be nearer the real one than the gap without."], "structure": {"cell": {"a": 7.678, "b": 8.134, "c": 10.714}, "sites": [["Li", "4e", 0, 0.25, 0.6498], ["Cd", "4c", 0.25, 0.25, 0.25], ["Pa", "4a", 0, 0, 0], ["S", "8h", 0, 0.0217, 0.243], ["S", "8i", 0.2278, 0.25, 0.9866]], "relaxed_in": "r²SCAN", "starting_structure": "a calculated one from the Alexandria database"}, "values": {"r²SCAN_gap_without_the_coupling_eV": 1.56, "r²SCAN_gap_with_the_coupling_eV": 1.37, "valence_top_at": "zone-boundary point k = (0, 0, 1)", "conduction_bottom_at": "Γ", "valence_spin_splitting_meV": 0, "valence_spin_splitting_coefficient_α_eV_Å": 0, "conduction_spin_splitting_meV": 0, "conduction_spin_splitting_coefficient_α_eV_Å": 0}, "ground_state": {"method": "r²SCAN", "program": "dft", "energy_above_hull_meV_per_atom": 31, "magnetic_order": "none"}, "notes_on_the_results": {"notes": ["Without the coupling, neither edge is a threefold level that lies clear of the other bands, so no split-off energy is given."]}, "run_times": {"this_property": ["r²SCAN+SOC single point with band energies (14 atoms, 3×3×3 k-mesh, with a search for the band edges over many further k-points): 17 s on 16 vCPUs (Intel Xeon)."]}}